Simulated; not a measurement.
{"formula": "La3Rh2Cu2Ge4", "space_group": "Immm", "property": "electric field gradients and quadrupole couplings", "method": {"name": "r²SCAN", "program": "dft", "known_error": "In our tests on 74 crystals, 83 quadrupole couplings of various elements lay typically 10% from the measured ones, and within 25% four times in five, though small ones can be far off."}, "notes": ["The gradients are for atoms at rest. Vzz is the tensor's principal value of largest size. A coupling is the size of eQVzz/h, for the isotope's tabulated quadrupole moment Q (Stone, IAEA, INDC(NDS)-0833, 2021). A site's number counts its element's sites in the structure's order."], "structure": {"cell": {"a": 4.258, "b": 4.227, "c": 24.803}, "sites": [["La", "2a", 0, 0, 0], ["La", "4j", 0.5, 0, 0.3512], ["Rh", "4i", 0, 0, 0.2493], ["Cu", "4j", 0.5, 0, 0.097], ["Ge", "4i", 0, 0, 0.4485], ["Ge", "4j", 0.5, 0, 0.1965]], "relaxed_in": "r²SCAN", "starting_structure": "a calculated one from the Open Quantum Materials Database"}, "values": {"sites": {"La1": {"Vzz_1e21_V_per_m2": 3.09, "asymmetry": 0.05, "isotope": "139La", "quadrupole_coupling_size_MHz": 15.4, "highest_NQR_line_MHz": 3.3}, "La2": {"Vzz_1e21_V_per_m2": 5.98, "asymmetry": 0.68, "isotope": "139La", "quadrupole_coupling_size_MHz": 29.8, "highest_NQR_line_MHz": 6.07}, "Rh": {"Vzz_1e21_V_per_m2": -3.06, "asymmetry": 0.19}, "Cu": {"Vzz_1e21_V_per_m2": 5.85, "asymmetry": 0.38, "Vzz_axis": "along a", "isotope": "63Cu", "quadrupole_coupling_size_MHz": 31.1, "highest_NQR_line_MHz": 15.9}, "Ge1": {"Vzz_1e21_V_per_m2": 9.47, "asymmetry": 0.05, "isotope": "73Ge", "quadrupole_coupling_size_MHz": 44.9, "highest_NQR_line_MHz": 7.47}, "Ge2": {"Vzz_1e21_V_per_m2": -1.92, "asymmetry": 0.17, "isotope": "73Ge", "quadrupole_coupling_size_MHz": 9.08, "highest_NQR_line_MHz": 1.51}}}, "ground_state": {"method": "r²SCAN", "program": "dft", "energy_above_hull_meV_per_atom": 2, "magnetic_order": "none"}, "notes_on_the_results": {"notes": ["By Löwdin's projections, Cu's d orbitals hold 9.69 electrons, and dxy + dx²−y² − (dxz + dyz)/2 − dz² is −0.04, with z along the axis of Vzz. These counts move charge from anions to cations, so they compare only between sites with like neighbours, and to about 0.03 electron. A positive imbalance makes Vzz more positive, but uneven p orbitals, which aren't counted, often outweigh it.", "At La1, La2, Rh, Ge1 and Ge2, a coarser mesh of k-points may change the gradient by up to a quarter, or by 0.04 × 10²¹ V/m² where it is small."]}, "run_times": {"this_property": ["r²SCAN single point with electric field gradients (11 atoms, 880 k-points): 19 s on 16 vCPUs (AMD EPYC).", "r²SCAN single point with electric field gradients (11 atoms, 400 k-points): 49 s on 4 vCPUs (AMD EPYC).", "r²SCAN single point (11 atoms, 400 k-points): 69 s on 4 vCPUs (AMD EPYC).", "Together these used 13 vCPU-minutes."]}}